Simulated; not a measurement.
{"formula": "NiCoPuO6", "space_group": "P-31c", "property": "refractive index and optical absorption", "method": {"name": "r²SCAN+U by independent particles, moved to HSE06's gap, without excitons, local fields, phonons or spin–orbit coupling", "program": "dft", "known_error": "In our test on pyrite, in which so large a shift was set by d levels, this method put the edge of absorption over 1 eV too high."}, "notes": ["In a magnet one shift for all transitions is crude, and those within an ion's own shell, which colour many such crystals, are missing. With Pu, spin–orbit coupling could lower the edge by anything from almost nothing to about 1.2 eV, and no value from this spectrum is corrected for that. If p, d or f levels of Pu form a band edge, spin–orbit coupling mixes them, which can brighten a weak or forbidden transition, though not one that parity forbids. r²SCAN+U misplaces the f levels of Pu, so the transitions from or to them are unreliable.", "Spin–orbit coupling, which is left out, splits a partly filled f shell, and may change the gap and this spectrum markedly.", "The onsets share the error of HSE06's gap. We have no test on such magnets, and in our tests on four magnetic dioxides of actinides HSE06 missed the measured gap by 0.3 eV on average.", "The remaining notes are on the crystal's structure and ground state.", "A partly filled 5f shell has several states in r²SCAN, and a calculation can end in one that is up to 0.1 eV per atom above the lowest, with another gap and another ranking of the magnetic orders.", "r²SCAN puts the filled 5f levels of plutonium too high and the empty ones too low, so the real gap may be much wider than r²SCAN's, as it was by 1.5 to 2 eV in our tests of three dioxides.", "With spin–orbit coupling a gap in r²SCAN+U is usually too narrow, so it needn't be nearer the real one than the gap without.", "r²SCAN+U can choose the wrong magnetic order, or give one to a crystal that really has none."], "caution": "Some of these results are doubtful; see the notes after them.", "values": {"refractive_index_at_long_wavelengths": 2.65, "electronic_permittivity": 7.05, "refractive_index_at_589_nm": 2.97, "refractive_index_at_589_nm_by_polarisation": {"across c": 3.06, "along c": 2.78}, "birefringence_at_long_wavelengths": 0.268, "birefringence_at_589_nm": 0.276, "abbe_number": null, "onset_of_direct_absorption_at_1_per_μm_eV": 2.27, "onset_above_band_gap_eV": 0.1, "onset_of_direct_absorption_at_10_per_μm_eV": 2.51, "direct_absorption_at_589_nm_per_μm": 0, "efficiency_of_an_ideal_solar_cell_0.5_μm_thick_by_direct_absorption_percent": 16.4}, "structure": {"cell": {"a": 4.993, "c": 8.926}, "sites": [["Ni", "2b", 0, 0, 0], ["Co", "2c", "1/3", "2/3", 0.25], ["Pu", "2d", "2/3", "1/3", 0.25], ["O", "12i", 0.0152, 0.3501, 0.1311]], "relaxed_in": "r²SCAN+U (U = 2.4 eV on Ni and 2.3 eV on Co)", "starting_structure": "a calculated one from the Alexandria database"}, "ground_state": {"method": "r²SCAN+U", "program": "dft", "energy_above_hull_meV_per_atom": 78, "magnetic_order": "ferromagnetic"}, "notes_on_the_results": {"notes": ["The shift to HSE06's gap, of 1.06 eV, is probably set by d or f levels. It would then be false for the other transitions, and this spectrum far from the real one.", "Every transition is moved up by 1.06 eV, which makes the least direct gap 2.17 eV, as in HSE06. That is also its band gap.", "The transition across r²SCAN+U's least direct gap, at Γ, is forbidden or nearly so: its Kane energy 2|p|²/m is under 0.01 eV. The first transition at that point whose mean Kane energy is 1 eV or more lies 1.82 eV higher.", "The polarisations' onsets lie close together: their spread, from where one reaches 1 per μm to where all do, is 0.03 eV.", "Up to 9 eV, the mean ε₂, smoothed by 0.1 eV, has 5 peaks, of which the lowest in energy and the most prominent are 2.3 at 2.6 eV, 5.6 at 3.2 eV, 7.8 at 5.1 eV and 8.3 at 5.9 eV.", "The mean index rises by 0.3148 from 656 to 486 nm, for an Abbe number of 6.3, which doesn't count, since the crystal absorbs at or near those wavelengths.", "Sunlight (AM1.5G) offers 11.1 mA/cm² above the band gap of 2.17 eV, of which a film 500 nm thick on a mirror, with no reflection at its front, absorbs 9.5. With only the radiative loss of a perfect absorber with that gap, a film's efficiency would be 16.4%.", "If this gap lies between the filled and the empty d levels of Co, HSE06 may overstate it, since in pyrite it sets such levels over 1 eV farther apart than GW does (Zhang and Jiang, 2021, Front. Chem. 9, 747972). The onsets would then be too high, and the index too low.", "The remaining notes are on the crystal's structure and ground state.", "The ground state's moments on plutonium are the spins alone, without the orbital moments that spin–orbit coupling brings. The real moments on plutonium, and their order, may be quite different, or they may vanish."]}, "run_times": {"this_property": ["HSE06 single point with band energies, 2 runs (18 atoms, 48 k-points, bands at 2 k-points, spin-polarised): 4.7 to 5.0 min each on 16 vCPUs (Intel Xeon).", "PBEsol+U single point, 2 runs (18 atoms, 18 k-points, spin-polarised): 20 to 21 s each on 4 vCPUs (Intel Xeon).", "PBEsol+U search for the lowest filling of the orbitals (18 atoms, 18 k-points, spin-polarised, light settings): 6.4 min on 4 vCPUs (Intel Xeon).", "r²SCAN+U single point with independent-particle optics, 2 runs (18 atoms, 320 k-points, spin-polarised): 65 s (1 k-point for the optics, 67 empty bands) and 18 min (90 empty bands, k·p interpolation between the k-points) on 16 vCPUs (Intel Xeon).", "Together these used 8.2 vCPU-hours."]}}